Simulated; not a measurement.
{"defect": "a dangling bond on Ge, backed by two Si and one Ge", "passivant": "H", "place": "0.5 Å into the Si₀.₅Ge₀.₅ from interface 2, relaxed Si₀.₅Ge₀.₅(001) under SiO₂", "stack": "SiO₂ on relaxed Si₀.₅Ge₀.₅(001)", "series": ["one dangling bond's passivants (at H109, a dangling bond on Ge, backed by two Si and one Ge) in a stack of SiO₂ on relaxed Si₀.₅Ge₀.₅(001), by the passivant", "H on the dangling bonds in a stack of SiO₂ on relaxed Si₀.₅Ge₀.₅(001)", "H, at the dangling bond that H109 leaves in a stack of SiO₂ on relaxed Si₀.₇₅Ge₀.₂₅(001), and in stacks of the same bonding, by the channel's share of Ge"], "model": "The clean cell has 212 atoms and is 11.1 × 11.1 Å in the plane. It repeats 18 Å of Si₀.₅Ge₀.₅ and 12 Å of amorphous SiO₂, with no vacuum. In the plane the Si₀.₅Ge₀.₅ has r²SCAN's lattice constant (a = 5.550 Å). The alloy is ordered, but its atoms that bond to the film's anions are all Si, and those that bear H are Ge. Its band edges are those of a 16-atom cell, which in r²SCAN lay within 0.06 eV (about 10% of the gap) of the mean of six random 64-atom ones. The film is one small, fully bonded network of about 2.2 g/cm³, which stands in for the glass. The channel's atoms with one, two and three bonds to O number 5, 2 and 1 at interface 1, and 4, 3 and 2 at interface 2. The cell is one of 48 networks that were annealed by switching bonds under a model of springs, with four H atoms on chosen sorts of site. The learned potential PET-MAD relaxed the lowest, and r²SCAN chose among eight for a low energy, a clean gap, a small field in the channel and a usual density. The cell was aged until 47 anneals and pushes with PET-MAD proposed nothing that r²SCAN put 0.01 eV lower. r²SCAN then relaxed its atoms and its period. A real interface has many local structures, and this is only one.", "method": "Plane-wave PAW DFT in our DFT code, with waves that fade out about a cutoff of 510 eV and end at 561, the one k-point (¼, ¼, ¼) and 0.01 eV of Gaussian smearing. The meta-GGA r²SCAN and the screened hybrid HSE06 each relaxed all the atoms, at a fixed lattice. The learned potential PET-MAD, which knows no charge, relaxed 10 starts of the bare defect and 12 with the passivant, and proposed their forms. Rough neutral single points, and then the relaxed states' orbitals, suggested which charges could be stable with the Fermi level between about -1.6 and 2.5 eV on HSE06's scale below. No charge past ±4 was tried, nor past ±2 in a cell that differs from the clean one only by an O atom or an added H. r²SCAN relaxed the likeliest forms, and any that were built by rule, with the charge +1, 0 or −1 when bare and 0 with the passivant. In each charge that the passivated one held, it also relaxed any new form among the lowest two that another learned potential found from those forms and 32 or more distortions. HSE06 relaxed the lowest of them, and further starts. Each charge's lowest state was then solved again with a free spin and a search for lower electronic states. A charge counts only if it stays at the defect, and its periodic images are removed by this study's own solution of Komsa and Pasquarello's model for layered dielectrics. The single points are only of the charges that HSE06 holds. So small a cell can't show a shallow level. A layer's band edges are calculated apart, in the same functional on a k-mesh, and lined up by the potential at its inner atoms. They are the bulk material's, and lack a thin layer's confinement, though a monolayer's are those of the lone sheet. A crystal's have r²SCAN's shift from spin–orbit coupling, which nothing else has, and a glass's lie in the tails of its bands. No energy has vibrations or temperature.", "known_errors": "Against 10 measured activation energies of H₂'s reaction with dangling bonds and of the H's loss, with zero-point terms, HSE06 was 0.35 eV off on average (16% of their size). That missed our marks, but beat predicting no change between like cases. The others' mean misses were: HISS 0.36 eV (17%), r²SCAN 0.39 eV (18%). At the Si and Ge of a channel, its barriers counted from H₂ in the gas were on average 0.33 eV too low (21%), and its energies to free an H atom 0.48 eV too high (18%). Some of the measured barriers count from H₂ dissolved in the oxide, which could move that first error by 0.1 eV (6%) either way. Those are all in Si, SiGe, SiC or SiO₂, and no other material's, passivant's or step's energy was checked. r²SCAN's anharmonic X–H stretches were on average 2.6% from 12 measured ones, some of them on free surfaces. That failed our check, as it did no better between like cases than predicting no change. Against 10 measured levels of dangling bonds at Si and SiC under SiO₂, HSE06 was 0.58 eV off on average (28% of the gap). That failed our check, as it did no better between like cases than predicting no change. On Si its +1/0 levels were on average 0.31 eV too low (28%), and its 0/−1 levels 0.13 eV too high (12%). On SiC those of a C adatom over a second-layer C, which may not be the measured centre, were 2.01 eV too high (62%). Against 46 measured levels of main-group defects in bulk crystals, placed in the middle of such stacks' channels, HSE06 gave a value for 43, and was 0.13 eV off on average (7% of the gap). That missed our marks, but beat predicting no change between like cases. Against 24 measured levels of transition metals placed likewise, HSE06 was 0.18 eV off on average (13% of the gap). That passed our check. Against 9 measured levels in insulators, which are less surely assigned, HSE06 gave a value for 7, and was 0.54 eV off on average (8% of the insulator's calculated gap), mostly too low. That missed our marks, but beat predicting no change between like cases. Against 36 measured valence offsets at insulators, HSE06 was 0.73 eV off on average (36% of their size), mostly too low. That missed our marks, but beat predicting no change between like cases. HSE06's isotropic hyperfine couplings were a median of 22% from 9 measured ones. That missed our marks, but beat predicting no change between like cases. This stack's HSE06 barrier for electrons from Si₀.₅Ge₀.₅ into amorphous SiO₂, as a mean over its interfaces, is 0.82 eV (27%) under one laboratory's measurement. A 4×4 k-mesh moved r²SCAN's formation energies of seven defects by up to 0.03 eV (about 1%) in a stack on Si that is 12 Å wide, and a Si vacancy's by 0.18 eV (about 5%) in one of 11 Å. The search for forms had one round unless the method says two, and it can miss a lower one, above all in a glass. After one round, a harder search put some charge over 0.1 eV lower in r²SCAN in 18 of 70 random defects, by 0.55 eV on average (19% of those formation energies) and up to 1.3. After two, a third round did so in 8 of 50 others, by 0.47 eV on average (23% of those formation energies) and up to 1.0. A state with fewer than two unpaired electrons had our DFT code's light search for lower electronic states, and its standard one lowered none of 180 such states. In 139 defects, VASP's r²SCAN levels on the same structures differed by 0.02 eV on average (0.8% of the first layer's HSE06 gap). In 73 cases drawn at random, a wider search from another seed found a passivated form over 0.1 eV lower in r²SCAN for 21, by up to 3.44 eV (74% of its binding energy). In 69 cases, VASP's r²SCAN binding energy on the same structures differed by 0.03 eV on average (0.5%).", "notes": ["The passivated site is the clean stack's own, which was built round this H.", "In each charge the search preferred forms in which the passivant stays as a cap on that atom. One with other bonds can be lower.", "The lone interstitial: In HSE06's charge +1 it brings the new bonds Si53–H213 and Si62–H213. In HSE06's charge −1 it brings the new bond Si53–H213.", "Bare: At a level outside the gap of Si₀.₅Ge₀.₅, one of the two charges would in time give its carrier to those bands. It stays at the defect here, since this thin cell's gap is wider or its own atoms hold it.", "With the passivant: No other charge was run, as no form had an orbital at the defect that could take one in that range. This cell can't show a shallow level."], "conventions": "Edges, levels and orbitals count from each functional's own valence edge of Si₀.₅Ge₀.₅, where that layer comes nearest to the bare defect, though a lone interstitial inside that layer counts from the edge at its own place. A built-in field makes that edge vary with depth, which moves any energy that changes the charge. A binding energy is what it takes to remove the passivant, and a reaction energy is negative where passivation gives energy off. An energy at an edge or at mid-gap has the Fermi level there in Si₀.₅Ge₀.₅, and each defect in its lowest held charge. Atoms keep their numbers in the clean stack, added ones follow those, and z runs across the layers. Each near atom is at its periodic image nearest the defect, so a bond may cross the cell's edge. An IAO charge is an atom's charge in our DFT code's intrinsic atomic orbitals.", "band_edges_eV": {"HSE06": {"Si₀.₅Ge₀.₅": {"valence": 0.0, "conduction": 0.93}, "amorphous SiO₂": {"valence": -4.26, "conduction": 3.21}}, "HISS": {"Si₀.₅Ge₀.₅": {"valence": 0.0, "conduction": 1.18}, "amorphous SiO₂": {"valence": -4.79, "conduction": 3.75}}, "TASK": {"Si₀.₅Ge₀.₅": {"valence": 0.0, "conduction": 0.9}, "amorphous SiO₂": {"valence": -4.02, "conduction": 4.48}}, "r²SCAN": {"Si₀.₅Ge₀.₅": {"valence": 0.0, "conduction": 0.6}, "amorphous SiO₂": {"valence": -3.64, "conduction": 2.73}}, "G₀W₀ from HSE06, in the bulk crystal, on HSE06's scale, with no like correction to the defect's levels": {"known_error": "G₀W₀'s edges aren't shown to be better than the hybrids'. It has no vertex terms or vibrations, its gap of Si is 1.41 eV, or 26% over the 1.12 measured at room temperature, and a start from r²SCAN made seven crystals' gaps 6 to 15% narrower.", "Si₀.₅Ge₀.₅": {"valence": -0.55, "conduction": 0.62}}}, "binding_energy_eV": {"against a free H atom": {"with both in charge 0": {"HSE06": 3.29, "HISS": 3.36, "r²SCAN": 3.32}, "at the valence edge": {"HSE06": 3.29, "HISS": 3.36, "r²SCAN": 3.24}, "at mid-gap": {"HSE06": 2.97, "HISS": 3.21, "r²SCAN": 2.94}, "at the conduction edge": {"HSE06": 2.5, "HISS": 2.62, "r²SCAN": 2.64}}, "against interstitial H, as found at one place 8.6 Å into the Si₀.₅Ge₀.₅": {"at the valence edge, where HSE06 gives that the charge +1": {"HSE06": 2.14, "r²SCAN": 2.16}, "at mid-gap, where HSE06 gives that the charge −1": {"HSE06": 2.09, "r²SCAN": 1.93}, "at the conduction edge, where HSE06 gives that the charge −1": {"HSE06": 1.16, "r²SCAN": 1.33}}}, "reaction_energy_at_mid-gap_eV": {"exchanging atoms with H₂ molecules": {"HSE06": -0.7, "HISS": -0.95, "r²SCAN": -0.6}}, "effect on the gap of Si₀.₅Ge₀.₅": {"bare, it has a deep level in the gap; with the passivant, it is neutral across the gap": ["HSE06", "HISS"], "bare, it has the charge −1 across the gap, as a fixed charge or an ionised acceptor; with the passivant, it is neutral across the gap": ["r²SCAN"]}, "lowest_held_charges_as_the_Fermi_level_rises_through_that_gap": {"bare": {"HSE06": ["0", "−1"], "HISS": ["0", "−1"], "TASK": ["−1"], "r²SCAN": ["−1"]}, "passivated": {"HSE06": ["0"], "HISS": ["0"], "r²SCAN": ["0"]}}, "charge_transition_levels_eV": {"bare": {"+1/0": {"HSE06": -0.48, "HISS": -0.38, "TASK": -0.88, "r²SCAN": -0.71}, "0/−1": {"HSE06": 0.14, "HISS": 0.44, "TASK": -0.04, "r²SCAN": -0.09}}, "passivated": "No deep level was found."}, "agreement_of_the_functionals": {"spread_of_the_binding_energy_at_mid-gap": "0.27 eV, or 9% of HSE06's binding energy", "all_give_the_reaction_with_the_elements_one_sign": true, "all_give_one_effect_on_the_gap": false}, "bare_at_mid-gap_in_HSE06": [{"charge": "−1", "net_spin_moment_mu_B": 0, "atoms": [{"atom": "Ge3", "bonds_angstrom": {"Si108": 2.394, "Si12": 2.464, "Ge11": 2.534}, "bond_angles_degrees": [86.6, 97.1, 101.0], "iao_charge": -0.3, "iao_charge_in_the_clean_stack": -0.03}], "largest_move_of_a_host_atom_angstrom": {"within 5 Å": 0.45, "beyond": 0.14}, "localised_orbitals": [{"eV": -0.3, "spin": "both", "filling": 1.0, "share_on_the_near_atoms": 0.6, "largest_shares": {"Ge3": 0.34, "Si12": 0.08}}], "included_correction_for_periodic_images_eV": 0.05}], "passivated_in_HSE06": [{"charge": "0", "net_spin_moment_mu_B": 0, "atoms": [{"atom": "Ge3", "bonds_angstrom": {"H109": 1.527, "Si108": 2.339, "Si12": 2.41, "Ge11": 2.473}, "bond_angles_degrees": [97.6, 107.4, 107.5, 107.7, 116.1, 119.3], "iao_charge": -0.03, "iao_charge_in_the_clean_stack": -0.03}, {"atom": "H109", "bonds_angstrom": {"Ge3": 1.527}, "iao_charge": -0.04, "iao_charge_in_the_clean_stack": -0.04}], "distances_across_the_defect_angstrom": {"Ge3–H109": 1.53}, "largest_move_of_a_host_atom_angstrom": {"within 5 Å": 0.0, "beyond": 0.0}, "included_correction_for_periodic_images_eV": 0.0, "near_atoms_angstrom": {"H109": [0.52, 0.5, -0.26], "Ge3": [-0.52, -0.5, 0.26], "Si12": [0.65, -2.07, 1.66], "Si108": [-2.09, -1.4, -1.21], "Ge11": [-2.09, 0.75, 1.71], "O200": [-1.65, 1.72, -2.03], "O110": [1.34, 3.14, 0.22], "O111": [3.17, 1.37, 0.19], "O163": [-2.87, -2.26, -0.09], "O172": [-3.15, -0.34, -1.87], "Ge20": [2.03, -0.63, 3.0], "Si19": [-0.66, 2.09, 3.07], "O211": [-1.69, -2.41, -2.41], "O177": [0.64, 1.85, -3.31], "Si15": [3.65, 0.49, 1.49], "Si10": [0.51, 3.61, 1.59], "Si4": [2.8, 2.82, -0.44], "Si122": [-0.83, 2.46, -3.21], "O191": [2.75, 2.69, -2.08]}}], "hydrogen's_vibrations_in_r²SCAN": {"charge": "0", "stretches_with_only_that_bond's_atoms_moving_per_cm": [{"bond": "Ge3–H109", "length_angstrom": 1.527, "with_H": {"harmonic": 2126, "anharmonic_fundamental": 2063}, "with_D": {"harmonic": 1514, "anharmonic_fundamental": 1482}}], "harmonic_modes_of_its_H_with_all_other_atoms_held_per_cm": [551, 622, 2112], "their_zero_point_energy_eV": {"H": 0.204, "D": 0.144}}, "higher_forms_with_the_passivant": {"charge 0": {"r²SCAN": [{"eV_higher": 0.62, "net_spin_moment_mu_B": 0, "new_bonds_angstrom": {"Si4–Si15": 2.45, "Si7–O111": 1.63}, "broken_bonds_angstrom": {"Si4–O111": 3.06, "Si7–Si15": 2.99}}]}}, "run_times": ["r²SCAN relaxation in our DFT code, 33 runs (211 to 213 atoms): 49 to 911 s each on 16 vCPUs (AMD EPYC, AMD EPYC 9755, Intel Xeon).", "search of the defect's forms with the learned potential PET-MAD, 4 runs (211 to 213 atoms): 156 to 270 s each on 16 vCPUs (AMD EPYC, Intel Xeon).", "r²SCAN single point with a search for lower states in our DFT code, 8 runs (211 to 213 atoms): 129 to 310 s each on 16 vCPUs (AMD EPYC, Intel Xeon).", "r²SCAN rough single points on the proposed forms in our DFT code, 10 runs (211 to 213 atoms): 36 to 303 s each on 16 vCPUs (AMD EPYC, Intel Xeon).", "HSE06 relaxation in our DFT code, 11 runs (211 to 213 atoms): 303 to 1,561 s each on 16 vCPUs (AMD EPYC, Intel Xeon).", "HSE06 single point with a search for lower states in our DFT code, 4 runs (212 to 213 atoms): 34 to 37 s each on one H100.", "HSE06 single point with a search for lower states in our DFT code, 4 runs (211 to 212 atoms): 487 to 1,333 s each on 32 vCPUs (AMD EPYC, AMD EPYC 9755, Intel Xeon).", "HISS single point with a search for lower states in our DFT code, 3 runs (211 atoms): 709 to 1,340 s each on 32 vCPUs (Intel Xeon).", "HISS single point with a search for lower states in our DFT code (212 atoms): 56 s on one H200.", "TASK single point with a search for lower states in our DFT code, 4 runs (211 to 212 atoms): 108 to 173 s each on 16 vCPUs (AMD EPYC).", "relaxations with a learned potential, and not DFT, 7 runs (212 to 213 atoms): 5 to 9 s each on one shared H100.", "HISS single point with a search for lower states in our DFT code (212 atoms): 55 s on one H100.", "r²SCAN displacements of hydrogen in our DFT code (212 atoms): 779 s on 16 vCPUs (Intel Xeon Platinum 8488C).", "r²SCAN relaxation in our DFT code, 2 runs (213 atoms): 10 s each on one H100."]}